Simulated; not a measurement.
{"formula": "Bi2NiSbO8", "space_group": "Cmmm", "property": "Bader charges", "method": {"name": "r²SCAN+U (U = 2.4 eV on Ni), with Bader's analysis of the density", "program": "our DFT code", "known_error": "In our tests on over 100 crystals, our DFT code's and VASP's mean charges of an element differed by 0.01 e in the median, and by about 0.3 e at most, in perchlorates, where our DFT code's match a calculation with all the electrons."}, "notes": ["Sites are numbered by element in the order of the structure's list, and are given only where an element's atoms differ by 0.05 e or more.", "A Bader charge is not an oxidation state: in a salt it's usually smaller, and in an alloy it also counts how the atoms share the space.", "Our own script averages the atoms' charges, and gives any maximum of the density on a bond between two like atoms of a non-metal or metalloid to those atoms.", "Electrons between the atoms, as in an electride, count as an atom's unless the density has a maximum there.", "The values leave out spin–orbit coupling.", "The remaining notes are on the crystal's structure and ground state.", "r²SCAN+U can choose the wrong magnetic order, or give one to a crystal that really has none."], "caution": "The crystal's structure or ground state is in some doubt; see the notes after the results.", "values": {"mean_charges_e": {"Bi": 2.46, "Ni": 1.4, "Sb": 3.03, "O": -1.17}, "charges_of_unlike_sites_e": {"O1": -1.1, "O2": -1.19, "O3": -1.19}, "mean_basin_volumes_Å3": {"Bi": 13.7, "Ni": 9.6, "Sb": 9.4, "O": 13.3}}, "structure": {"cell": {"a": 6.798, "b": 6.8, "c": 6.63}, "sites": [["Bi", "4k", 0, 0, 0.2437], ["Ni", "2b", 0.5, 0, 0], ["Sb", "2c", 0.5, 0, 0.5], ["O", "4i", 0, 0.2038, 0], ["O", "4j", 0, 0.2045, 0.5], ["O", "8o", 0.3158, 0, 0.2648]], "relaxed_in": "r²SCAN+U (U = 2.4 eV on Ni)", "starting_structure": "a calculated one from the Alexandria database"}, "ground_state": {"method": "r²SCAN+U", "program": "our DFT code", "energy_above_hull_meV_per_atom": 74, "magnetic_order": "antiferromagnetic", "kind_of_order_is_decided_in_this_method": false}, "notes_on_the_results": {"notes": ["The remaining notes are on the crystal's structure and ground state.", "The magnetic order is undecided, since the lowest states are too close to rank with confidence.", "The crystal comes out as a metal with its U, which suits insulators: a U favours moments, and an order of charges or orbitals that would open a gap can be missed."]}, "run_times": {"this_property": ["Our DFT code, r²SCAN+U single point with Bader charges (24 atoms, 288 k-points, spin-polarised): 75 s on 16 vCPUs (AMD EPYC)."]}}